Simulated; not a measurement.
{"formula": "V4As3", "space_group": "C2/m", "property": "surface energy and work function", "of": {"face": "(2 0 -1)", "termination": "half a plane of V, with VAs at 0.79 Å beneath it as cut"}, "method": {"name": "r²SCAN on a slab", "program": "dft", "known_error": "In our r²SCAN tests on four faces of Fe and Ni, work functions were 0.25 to 1.0 eV too low, and Fe's mean surface energy matched measurement; other magnets' are untested."}, "notes": ["The slab was started in the crystal's magnetic order, and no other was tried at the face.", "The surface stress is rough: in our test on one face of a metal, it went from 0.8 to 1.9 N/m with the mesh and the thickness.", "The moments are sizes, for each element's outermost atoms, however deep those lie. Each is within a sphere whose radius is about 0.4 of its atom's shortest bond, so a change in that bond at the face changes the value by that alone.", "The cut leaves half of one plane on each side, and a face that ends in a whole plane can have very different values.", "The cut breaks 19.5 V–As (2.49 to 2.57 Å) and 8.3 V–V (3.16 to 3.17 Å) bonds per nm², for the two new faces together.", "The slab is bare and stoichiometric. A learned potential (PET-OMat) chose its cut and starting positions, from which r²SCAN relaxed it. A reconstruction may have been missed, and no other thickness was tried.", "The remaining notes are on the crystal's structure and ground state.", "r²SCAN can give a metal moments that are too large, or that the real one lacks, and can choose the wrong order.", "r²SCAN's large moments on V made several metals' volumes over 5% too large in our tests."], "values": {"surface_energy_J_per_m2": 1.36, "work_function_eV": 3.99, "tensile_surface_stress_averaged_over_directions_N_per_m": 0.5, "outer_atoms_move_out_from_slab_middle_A": {"V": -0.34}, "moment_within_spheres_of_topmost_atoms_μB": {"V": 2.28}, "their_moment_within_spheres_in_the_crystal_μB": {"V": 1.52}}, "structure": {"cell": {"a": 13.839, "b": 3.375, "c": 9.47, "beta": 100.52}, "sites": [["V", "2a", 0, 0, 0], ["V", "2c", 0, 0, 0.5], ["V", "4i", 0.2217, 0, 0.1614], ["V", "4i", 0.3457, 0, 0.5575], ["V", "4i", 0.4374, 0, 0.2814], ["As", "4i", 0.0686, 0, 0.2652], ["As", "4i", 0.1834, 0, 0.6527], ["As", "4i", 0.3643, 0, 0.0187]], "relaxed_in": "r²SCAN", "starting_structure": "a measured one from the Crystallography Open Database", "slab": {"atoms": 56, "thickness_A": 12.1, "surface_cell": {"a": 3.38, "b": 21.32, "gamma": 90.0}}}, "ground_state": {"method": "r²SCAN", "program": "dft", "energy_above_hull_meV_per_atom": 0, "magnetic_order": "antiferromagnetic"}, "notes_on_the_results": {"notes": ["Another cut of this face gives 1.41 J/m², as the mean of its two sides."]}, "run_times": {"this_property": ["The learned potential PET-OMat, first guess at the structure, which DFT may not use (28 atoms): 9 s on 4 vCPUs (Intel Xeon).", "The learned potential PET-OMat, screening and relaxations of candidate slabs, 3 runs (at most 96 atoms): from 41 s (1 face) to 3.7 min (9 faces) on 16 vCPUs (Intel Xeon), summing to 5.5 min.", "r²SCAN relaxation in a fixed cell, 5 runs (56 atoms, spin-polarised, cell with vacuum): from 4.3 min (33 k-points, 5 steps) to 6.7 min (22 k-points, 6 steps) on 16 vCPUs (AMD EPYC), summing to 27 min.", "r²SCAN single point, 8 runs (spin-polarised): from 87 s (28 atoms, 448 k-points) to 5.3 min (56 atoms, 64 k-points, cell with vacuum) on 16 vCPUs (AMD EPYC), summing to 26 min.", "Together these used 16 vCPU-hours.", "These runs were for 5 cuts of its faces together."]}}